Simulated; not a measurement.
{"formula": "Y4SnTe3", "space_group": "I4/mmm", "property": "orbital make-up of the electronic states", "method": {"name": "r²SCAN+rVV10, with Löwdin's projections of the states", "program": "our DFT code", "known_error": "In our tests on 61 crystals, our DFT code and VASP agreed within 0.05 eV on a centre and 1 point on a share nine times in ten, but another choice of orbitals often changes a share by 10 to 60% of itself, and typically moves a centre by 0.1 eV, or by 0.3 for an early metal's d and 0.7 for a metal's p."}, "notes": ["Our DFT code projects the states on free atoms' orbitals, made orthogonal by Löwdin's method, and our own script averages over energy, so counts and shares are approximate.", "A shell's centre is the mean energy of the middle 80% of its filled states, over all its element's atoms, and its marks are the means around their 10% and 90% points. Its count includes its share of the bonds, so a formally empty shell has one too.", "Energies are from the Fermi level, and states are counted down to −17 eV. A shell may have gaps between its marks, so its centre is a mean and needn't be a level. Weight in a distant band can pull a mark far out, and the centre too.", "Densities of states are of both spins, and are converged to about 5%, except beside narrow peaks and in dips. Those at the Fermi level are averaged over about 0.1 eV, so beside a steep edge they take in its tail.", "The rest of the states lies in shells that aren't named, such as most elements' outer s, or in no orbital, as between the atoms. Most metals' empty p shells aren't projected on, so their neighbours' counts and shares take in part of that weight.", "The d shell of Y is wide enough to take in part of the neighbours' states, so its weight in the filled states and at the Fermi level can be too high.", "These states are calculated without spin–orbit coupling, which would split Sn 5p and Te 5p."], "values": {"filled_shells": {"Y 4d": {"electrons_per_atom": 2.1, "centre_eV": -3.22, "lower_mark_eV": null, "upper_mark_eV": -0.5}, "Sn 5s": {"electrons_per_atom": 1.4, "centre_eV": -7.76, "lower_mark_eV": -8.0, "upper_mark_eV": -6.2}, "Sn 5p": {"electrons_per_atom": 3.3, "centre_eV": -2.06, "lower_mark_eV": -4.0, "upper_mark_eV": -1.4}, "Te 5s": {"electrons_per_atom": 1.6, "centre_eV": -12.82, "lower_mark_eV": -13.1, "upper_mark_eV": -12.5}, "Te 5p": {"electrons_per_atom": 4.5, "centre_eV": -4.5, "lower_mark_eV": -5.5, "upper_mark_eV": -3.4}}, "states_at_the_fermi_level_per_eV_per_atom": 0.39, "mean_states_per_eV_per_atom_in_ranges_from_the_fermi_level": {"−1.5 to 0 eV": 0.21, "−0.3 to 0 eV": 0.33, "0 to 0.3 eV": 0.45, "0 to 1.5 eV": 0.75}, "shares_at_the_fermi_level_percent": {"Y 4d": 82, "Te 5p": 6, "Sn 5p": 4, "the rest": 7}, "states_at_the_fermi_level_per_eV_per_atom_of_its_element": {"Y 4d": 0.63, "Sn 5s": 0.004, "Sn 5p": 0.13, "Te 5s": 0.005, "Te 5p": 0.065}}, "structure": {"cell": {"a": 6.15, "c": 12.377}, "sites": [["Y", "4c", 0, 0.5, 0], ["Y", "4e", 0, 0, 0.2422], ["Sn", "2a", 0, 0, 0], ["Te", "2b", 0, 0, 0.5], ["Te", "4d", 0, 0.5, 0.25]], "relaxed_in": "r²SCAN+rVV10", "starting_structure": "a calculated one from the Alexandria database"}, "ground_state": {"method": "r²SCAN+rVV10", "program": "our DFT code", "energy_above_hull_meV_per_atom": 0, "magnetic_order": "none"}, "notes_on_the_results": {"notes": ["Part of Y 4d lies far down, among the s bands, which pull its lower mark down to −8.5 eV, so that isn't given as a value.", "Within 1.5 eV of the Fermi level the density of states, per eV and atom and averaged over about 0.1 eV, is highest (1.15) at +1.35 eV. Within 1.5 eV of the Fermi level it is lowest (0.10) at −1.15 eV."]}, "run_times": {"this_property": ["Our DFT code, r²SCAN+rVV10 single point with density of states (8 atoms, 7×7×7 k-mesh, 12×12×12 k-mesh for the density of states): 21 s on 16 vCPUs (AMD EPYC)."]}}